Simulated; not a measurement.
{"material": "amorphous SiO₂/largely crystalline HfO₂ with an oxide layer of 75% B and 25% In", "family": "dipole layers between amorphous silica and largely crystalline hafnia", "design": {"dopant": "B", "codopant": "In", "share": 25}, "added_cations_1e14_per_cm2": {"B": 5.44, "In": 1.81}, "method": "Learned potentials made this structure. NEP89 quenched the two films, and PET-MAD relaxed them, and then, with every mass set to 25 u, melted the middle of the stack at 5000 K, held it at 3200 K for 4.5 ps, cooled it to 1400 K in 9 ps and then to 100 K, and relaxed it. r²SCAN at 500 eV (PAW, Γ point, dipole correction) then relaxed it for up to 12 steps, towards 0.12 eV/Å. Atoms tagged 0 stayed where the potentials put them, and those tagged 2 moved as one body. The undoped stacks' and crystalline oxides' values were calculated beforehand in the DFT code, with the same PAW files. A threshold shift is the vacuum step of a blank, which is the same stack with a layer of HfO₂, less this stack's.", "check_against_measurements": "This method missed its check: for six elements, differences between mean shifts were 0.32 V off, where 0.25 was allowed and predicting no change gives 0.44. That supports a large change's direction, and not its size. The other quantities are unchecked. No measured shift was compared for B. No measured shift was compared for In.", "limits": "There is no silicon channel, gate metal or fixed charge, and the layer was put at the interface by hand. The potentials have no explicit long-range electrostatics. PET-MAD's energies favour large dipoles more than r²SCAN's do, so it probably exaggerates differences between layers. The slab's free faces can set its gap. The melt's height is fixed by an assumed volume for each oxide, which the added thickness mostly repeats.", "note": "This is one small glass. Its step scatters from glass to glass by 0.6 to 1.2 V, depending on the layer, so only the mean of many is a prediction. A state's shares are as the DFT code divides it among the atoms, and another division would give other shares.", "zero_of_the_shifts": "The blank only adds HfO₂ to HfO₂, which should shift nothing, yet its vacuum step lies 0.26 ± 0.05 V from that of the stack with no layer, for an unknown cause. So the zero of these shifts is unsure by about that much, and those from the blank were mostly more negative than the measured ones. This layer's mean shift is negative from the blank and positive from the stack with no layer, so the calculation doesn't show which way it moves a threshold.", "threshold_shift_of_all_cells_V": {"mean": -0.153, "standard_error": 0.076, "cells": 126, "mean_from_the_stack_with_no_layer": 0.111}, "r2SCAN": {"vacuum_step_hafnia_less_silica_eV": -1.654, "slab_gap_eV": 2.74, "highest_filled_state_shares": {"Si": 0.0, "O": 0.94, "Hf": 0.03, "In": 0.0, "B": 0.02}, "lowest_empty_state_shares": {"Si": 0.03, "O": 0.43, "Hf": 0.01, "In": 0.52, "B": 0.01}, "threshold_shift_V": -0.212, "largest_force_left_eV_per_angstrom": 0.1, "dopants": {"B": {"effective_coordination_number": 2.91, "oxygen_bond_angstrom": 1.371, "share_of_its_oxygens_on_Si": 0.13, "share_of_its_oxygens_on_Hf": 0.67}, "In": {"effective_coordination_number": 4.22, "oxygen_bond_angstrom": 2.116, "share_of_its_oxygens_on_Si": 0.78, "share_of_its_oxygens_on_Hf": 0.44}}, "Si_O_Si_bridges": 42, "oxygens_on_one_Si": 12, "O_O_bonds": 0}, "structure_from_the_learned_potentials": {"cell_angstrom": [10.5, 10.5, 29.0], "elements": "Si O O O O Si O Si O O O O O O O O Si O O O O Si Si O Si Si Si Si O O O O O O O O O Si O O O Si Si O O O Si O Si Si Si Si O O Si O O O O O O O Si Si O O Si Si O Si O O O O O O O Hf O O O O O O Hf Hf Hf Hf Hf Hf Hf O O Hf Hf Hf Hf Hf Hf Hf Hf Hf Hf O O O O O Hf O O O Hf O O Hf O O O O O O O O O O O O O Hf O O Hf O O O O O Hf O O O O O O In In O O O B O O O O O B B O O O B B B", "tags": "00000110011001011111111110001000100000011011111001110100100101001111111022111212111212111222212111111221221221112122111222122212221122221112211211111111111111111111", "positions_angstrom": [[9.438, 1.567, 7.483], [3.667, 6.087, 7.643], [10.252, 8.343, 5.863], [7.912, 2.169, 7.636], [0.241, 3.894, 8.764], [2.249, 8.37, 13.406], [6.143, 1.822, 14.52], [0.986, 3.529, 7.391], [6.335, 0.138, 7.398], [6.93, 5.467, 11.423], [4.948, 10.215, 11.109], [3.45, 8.221, 9.166], [4.907, 9.695, 5.506], [1.225, 2.198, 11.008], [9.073, 8.654, 8.362], [0.766, 4.629, 13.152], [0.491, 5.965, 12.31], [7.475, 0.219, 11.008], [0.876, 5.664, 10.733], [5.618, 9.705, 13.622], [3.644, 8.288, 12.59], [6.275, 6.748, 10.689], [8.801, 9.919, 11.537], [1.225, 7.325, 12.765], [10.23, 4.989, 9.809], [6.342, 1.71, 7.753], [2.511, 9.424, 8.576], [1.383, 8.343, 6.066], [1.852, 9.957, 13.266], [2.467, 2.821, 7.513], [5.47, 8.047, 7.446], [5.261, 2.635, 6.937], [8.282, 4.132, 13.307], [9.355, 0.16, 6.702], [1.267, 4.969, 6.717], [10.402, 2.577, 6.627], [9.43, 6.233, 9.103], [3.481, 10.419, 5.918], [10.253, 1.352, 8.877], [1.758, 10.33, 9.694], [5.046, 6.35, 9.733], [2.72, 5.62, 6.396], [5.399, 0.39, 14.68], [9.202, 4.172, 10.854], [5.921, 1.636, 9.33], [6.012, 7.857, 11.822], [2.254, 0.654, 14.261], [7.583, 8.795, 6.117], [6.082, 9.27, 6.582], [6.009, 0.953, 10.797], [5.021, 9.047, 12.245], [8.793, 7.655, 9.534], [2.229, 6.995, 5.632], [10.089, 0.351, 11.274], [9.071, 9.065, 6.774], [2.196, 9.582, 5.347], [8.845, 1.703, 13.736], [1.453, 8.596, 7.672], [3.56, 4.339, 5.73], [7.223, 7.403, 9.584], [3.37, 10.364, 7.558], [9.155, 8.493, 10.862], [4.518, 7.212, 8.455], [3.714, 2.834, 6.416], [8.728, 9.645, 13.131], [9.208, 5.438, 17.051], [8.918, 0.178, 14.356], [8.371, 5.045, 12.012], [4.094, 2.796, 17.785], [0.645, 0.949, 10.175], [5.653, 2.179, 11.778], [3.457, 1.497, 5.487], [0.336, 9.708, 21.626], [3.84, 1.934, 21.834], [1.037, 5.313, 19.508], [1.682, 3.27, 16.268], [7.477, 9.951, 17.718], [7.339, 0.462, 23.215], [10.445, 2.268, 18.209], [7.335, 9.708, 21.628], [5.532, 10.374, 16.241], [5.371, 3.094, 20.03], [2.564, 0.232, 19.142], [5.587, 6.869, 23.646], [7.311, 0.459, 19.554], [3.838, 0.461, 23.214], [0.628, 0.959, 19.513], [9.586, 8.829, 18.061], [7.006, 6.889, 19.34], [2.087, 8.3, 22.111], [9.088, 3.053, 22.13], [9.086, 4.427, 23.6], [2.089, 1.612, 23.65], [0.476, 1.706, 16.312], [5.588, 8.299, 22.11], [2.434, 6.405, 18.587], [1.969, 9.009, 16.7], [7.607, 3.185, 14.906], [5.453, 4.162, 18.314], [3.814, 1.906, 19.465], [3.901, 9.196, 19.466], [7.337, 5.719, 23.225], [3.837, 5.719, 23.224], [5.614, 8.19, 20.01], [9.087, 6.868, 23.646], [5.586, 9.673, 23.577], [6.865, 3.684, 16.756], [2.085, 4.427, 23.599], [5.589, 3.051, 22.131], [5.233, 0.354, 19.474], [9.364, 6.288, 12.316], [5.133, 5.832, 16.058], [0.337, 5.718, 23.224], [2.392, 5.463, 16.836], [3.836, 4.459, 21.645], [0.338, 0.462, 23.214], [8.74, 7.831, 19.608], [7.636, 10.406, 15.357], [2.361, 8.038, 20.03], [0.336, 4.46, 21.644], [5.587, 4.427, 23.599], [7.338, 4.461, 21.644], [4.296, 5.671, 18.876], [0.338, 1.937, 21.835], [9.09, 9.672, 23.578], [2.086, 6.868, 23.644], [10.206, 0.034, 15.278], [3.838, 7.182, 21.829], [0.336, 7.182, 21.827], [9.088, 8.298, 22.111], [7.633, 2.158, 18.84], [9.3, 10.489, 19.611], [2.089, 3.051, 22.13], [9.088, 1.611, 23.652], [7.337, 7.182, 21.828], [7.34, 1.937, 21.836], [3.886, 1.028, 14.112], [9.197, 2.752, 16.082], [8.702, 3.668, 17.965], [5.59, 1.611, 23.653], [2.089, 9.674, 23.579], [1.97, 2.537, 20.08], [6.454, 7.166, 17.471], [3.833, 9.707, 21.626], [3.562, 4.249, 15.114], [4.649, 2.894, 13.326], [0.041, 2.751, 12.634], [3.495, 8.308, 17.704], [5.683, 4.436, 14.194], [0.823, 7.782, 17.799], [2.48, 4.329, 16.126], [8.972, 7.779, 16.519], [9.542, 3.918, 19.919], [2.241, 0.378, 15.869], [1.308, 1.916, 14.076], [7.243, 4.987, 18.98], [8.644, 6.463, 16.385], [0.164, 4.613, 20.215], [2.349, 8.124, 14.994], [7.484, 6.174, 15.586], [0.503, 10.346, 17.687], [6.905, 10.208, 16.496], [4.795, 4.891, 15.13], [6.369, 6.426, 16.329]]}, "structure_after_r2SCAN": {"cell_angstrom": [10.5, 10.5, 29.0], "elements": "Si O O O O Si O Si O O O O O O O O Si O O O O Si Si O Si Si Si Si O O O O O O O O O Si O O O Si Si O O O Si O Si Si Si Si O O Si O O O O O O O Si Si O O Si Si O Si O O O O O O O Hf O O O O O O Hf Hf Hf Hf Hf Hf Hf O O Hf Hf Hf Hf Hf Hf Hf Hf Hf Hf O O O O O Hf O O O Hf O O Hf O O O O O O O O O O O O O Hf O O Hf O O O O O Hf O O O O O O In In O O O B O O O O O B B O O O B B B", "tags": "00000110011001011111111110001000100000011011111001110100100101001111111022111212111212111222212111111221221221112122111222122212221122221112211211111111111111111111", "positions_angstrom": [[9.438, 1.567, 7.483], [3.667, 6.087, 7.643], [10.252, 8.343, 5.863], [7.912, 2.169, 7.636], [0.241, 3.894, 8.764], [2.354, 8.267, 13.428], [6.267, 1.718, 14.589], [0.986, 3.529, 7.391], [6.335, 0.138, 7.398], [6.968, 5.456, 11.45], [4.98, 10.202, 11.167], [3.45, 8.221, 9.166], [4.907, 9.695, 5.506], [1.207, 2.176, 11.005], [9.073, 8.654, 8.362], [0.856, 4.549, 13.148], [0.546, 5.893, 12.331], [7.506, 0.172, 11.011], [0.885, 5.641, 10.738], [5.734, 9.612, 13.654], [3.752, 8.193, 12.618], [6.302, 6.713, 10.676], [8.822, 9.862, 11.536], [1.315, 7.229, 12.804], [10.232, 4.992, 9.802], [6.342, 1.71, 7.753], [2.511, 9.424, 8.576], [1.383, 8.343, 6.066], [1.958, 9.848, 13.266], [2.467, 2.821, 7.513], [5.47, 8.047, 7.446], [5.261, 2.635, 6.937], [8.384, 4.0, 13.263], [9.355, 0.16, 6.702], [1.267, 4.969, 6.717], [10.402, 2.577, 6.627], [9.43, 6.233, 9.103], [3.481, 10.419, 5.918], [10.253, 1.352, 8.877], [1.765, 10.33, 9.689], [5.04, 6.348, 9.746], [2.72, 5.62, 6.396], [5.532, 0.28, 14.732], [9.196, 4.176, 10.809], [5.938, 1.61, 9.34], [6.105, 7.849, 11.794], [2.382, 0.532, 14.263], [7.583, 8.795, 6.117], [6.082, 9.27, 6.582], [6.048, 0.925, 10.809], [5.102, 9.003, 12.269], [8.78, 7.639, 9.514], [2.229, 6.995, 5.632], [10.112, 0.285, 11.26], [9.071, 9.065, 6.774], [2.196, 9.582, 5.347], [8.928, 1.598, 13.769], [1.453, 8.596, 7.672], [3.56, 4.339, 5.73], [7.22, 7.352, 9.535], [3.37, 10.364, 7.558], [9.136, 8.428, 10.864], [4.518, 7.212, 8.455], [3.714, 2.834, 6.416], [8.785, 9.563, 13.126], [9.37, 5.268, 17.227], [9.02, 0.064, 14.362], [8.41, 4.995, 12.017], [4.335, 2.459, 17.784], [0.641, 0.928, 10.169], [5.754, 2.154, 11.803], [3.457, 1.497, 5.487], [0.588, 9.336, 21.635], [4.092, 1.562, 21.844], [1.206, 4.976, 19.498], [1.885, 3.083, 16.26], [7.652, 9.71, 17.73], [7.591, 0.09, 23.224], [10.664, 2.037, 18.216], [7.586, 9.336, 21.637], [5.684, 10.217, 16.286], [5.593, 2.75, 20.034], [2.787, -0.126, 19.072], [5.838, 6.497, 23.655], [7.535, 0.19, 19.596], [4.09, 0.088, 23.223], [0.858, 0.69, 19.482], [9.784, 8.599, 18.056], [7.314, 6.58, 19.421], [2.339, 7.927, 22.12], [9.339, 2.68, 22.14], [9.337, 4.054, 23.609], [2.34, 1.24, 23.659], [0.628, 1.556, 16.302], [5.839, 7.927, 22.12], [2.566, 6.116, 18.564], [2.21, 8.857, 16.77], [7.768, 3.088, 14.916], [5.621, 3.877, 18.346], [4.064, 1.55, 19.449], [4.153, 8.839, 19.469], [7.588, 5.347, 23.234], [4.088, 5.347, 23.234], [5.85, 7.811, 20.028], [9.338, 6.496, 23.655], [5.837, 9.301, 23.587], [7.049, 3.458, 16.812], [2.337, 4.054, 23.608], [5.84, 2.679, 22.14], [5.468, -0.0, 19.51], [9.422, 6.211, 12.38], [5.334, 5.586, 16.168], [0.588, 5.346, 23.233], [2.516, 5.32, 16.735], [4.087, 4.087, 21.655], [0.59, 0.09, 23.223], [9.021, 7.575, 19.638], [7.772, 10.271, 15.391], [2.612, 7.678, 20.037], [0.588, 4.088, 21.653], [5.838, 4.055, 23.608], [7.589, 4.089, 21.654], [4.366, 5.312, 18.872], [0.589, 1.565, 21.844], [9.342, 9.299, 23.588], [2.338, 6.496, 23.653], [10.327, -0.067, 15.252], [4.089, 6.81, 21.838], [0.588, 6.81, 21.836], [9.339, 7.926, 22.12], [7.85, 1.862, 18.838], [9.53, 10.246, 19.644], [2.341, 2.679, 22.14], [9.34, 1.239, 23.662], [7.588, 6.81, 21.837], [7.591, 1.565, 21.845], [4.016, 0.9, 14.156], [9.395, 2.667, 16.082], [8.88, 3.42, 18.011], [5.842, 1.239, 23.662], [2.34, 9.302, 23.588], [2.226, 2.191, 20.081], [6.702, 6.86, 17.569], [4.084, 9.335, 21.635], [3.755, 4.082, 15.093], [4.754, 2.79, 13.385], [0.111, 2.677, 12.681], [3.728, 8.022, 17.697], [5.882, 4.321, 14.222], [1.033, 7.598, 17.807], [2.638, 4.164, 16.076], [9.178, 7.566, 16.5], [9.738, 3.57, 19.972], [2.363, 0.223, 15.864], [1.454, 1.807, 14.055], [7.405, 4.671, 19.083], [8.844, 6.247, 16.461], [0.376, 4.258, 20.237], [2.487, 8.034, 15.019], [7.697, 5.898, 15.654], [0.661, 10.123, 17.661], [7.06, 10.029, 16.529], [4.997, 4.728, 15.167], [6.591, 6.148, 16.419]]}, "run_times": ["melt and quench of 2 cells with the learned potential PET-MAD, 64 runs (164 atoms): 2,029 to 5,369 s each on 4 vCPUs (AMD EPYC, Intel Xeon).", "r²SCAN relaxation, 127 runs (164 atoms): 110 to 740 s each on 16 vCPUs (AMD EPYC, Intel Xeon).", "HSE06 single point, 4 runs (164 atoms): 589 to 679 s each on 16 vCPUs (AMD EPYC)."]}